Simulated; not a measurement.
{"series": "A free film of a compound in the phase monoclinic (P2₁/c) with (-101) faces, 8 layers of cations thick, at its crystal's own lattice, with 1 × (O replaced by 2 F) on each face of the cell", "what_changes": "the compound", "about": "These values are gathered from the members' own records, and the series may have further members that aren't given here. A pair of members is compared in the methods that have both. The methods disagree on it if two put it in opposite orders, each by more than any stated margin, and it's otherwise too close to tell if one is within that margin. Signs are counted likewise. A percentage is null where the mean size is within the margin. Agreement between methods doesn't show that they're right.", "quantities": [{"quantity": "the mean surface energy of its two faces, against free HF and H2O at 0 K, in J/m²", "methods_and_checks": ["Single points, in VASP unless another code is named, on r²SCAN+rVV10 structures that the learned potential PET-MAD searched, at 0 K with static nuclei. One-shot HSE06 is HSE06's energy and levels on r²SCAN+rVV10's orbitals, without self-consistency. It hasn't been checked against measurements. A search with twice the effort, from another seed, found a lower form, by over 0.02 J/m², in 3 of 34 films with an ending or moved ions that keep their phase. The largest gain was 0.09 J/m², or 8% of their mean surface energy. The records give the forms so found, but a film with no such start may have missed as much."], "members": [{"member": "HfO2", "r²SCAN+rVV10": 0.518, "r²SCAN": 0.28, "PBEsol": 0.284, "LDA": 0.433, "one-shot HSE06": 0.194, "HSE06": 0.189}, {"member": "ZrO2", "r²SCAN+rVV10": 0.425, "r²SCAN": 0.205, "PBEsol": 0.22, "LDA": 0.368, "one-shot HSE06": 0.136}, {"member": "Hf0.5Zr0.5O2", "note": "The bare film that its change counts from lies on another cut of the crystal, so that change includes rearranging the film from one cut to the other.", "r²SCAN+rVV10": 0.47, "r²SCAN": 0.241, "PBEsol": 0.251, "LDA": 0.4, "one-shot HSE06": 0.16}], "agreement": {"margin": 0.02, "all methods": {"on_each_member's_sign": {"agree": 3, "disagree": 0}, "on_each_pair's_order": {"agree": 3, "disagree": 0}}, "r²SCAN against r²SCAN+rVV10": {"on_each_member's_sign": {"agree": 3, "disagree": 0}, "on_each_pair's_order": {"agree": 3, "disagree": 0}, "mean_difference": -0.229, "mean_absolute_difference_as_percent_of_the_mean_size": 48.6, "mean_absolute_difference_in_changes_between_members_as_percent_of_their_mean_size": 19.4}, "PBEsol against r²SCAN+rVV10": {"on_each_member's_sign": {"agree": 3, "disagree": 0}, "on_each_pair's_order": {"agree": 3, "disagree": 0}, "mean_difference": -0.219, "mean_absolute_difference_as_percent_of_the_mean_size": 46.6, "mean_absolute_difference_in_changes_between_members_as_percent_of_their_mean_size": 31.2}, "LDA against r²SCAN+rVV10": {"on_each_member's_sign": {"agree": 3, "disagree": 0}, "on_each_pair's_order": {"agree": 3, "disagree": 0}, "mean_difference": -0.0707, "mean_absolute_difference_as_percent_of_the_mean_size": 15.0, "mean_absolute_difference_in_changes_between_members_as_percent_of_their_mean_size": 30.1}, "one-shot HSE06 against r²SCAN+rVV10": {"on_each_member's_sign": {"agree": 3, "disagree": 0}, "on_each_pair's_order": {"agree": 3, "disagree": 0}, "mean_difference": -0.308, "mean_absolute_difference_as_percent_of_the_mean_size": 65.3, "mean_absolute_difference_in_changes_between_members_as_percent_of_their_mean_size": 37.6}}}, {"quantity": "the film's energy over the compound's usual crystal, against free HF and H2O at 0 K, in meV per cation", "methods_and_checks": ["Single points, in VASP unless another code is named, on r²SCAN+rVV10 structures that the learned potential PET-MAD searched, at 0 K with static nuclei. One-shot HSE06 is HSE06's energy and levels on r²SCAN+rVV10's orbitals, without self-consistency. It hasn't been checked against measurements. A search with twice the effort, from another seed, found a lower form, by over 0.02 J/m², in 3 of 34 films with an ending or moved ions that keep their phase. The largest gain was 0.09 J/m², or 8% of their mean surface energy. The records give the forms so found, but a film with no such start may have missed as much."], "members": [{"member": "HfO2", "r²SCAN+rVV10": 140.3, "r²SCAN": 75.8, "PBEsol": 77.0, "LDA": 117.2, "one-shot HSE06": 52.5, "HSE06": 51.2}, {"member": "ZrO2", "r²SCAN+rVV10": 117.4, "r²SCAN": 56.7, "PBEsol": 60.7, "LDA": 101.5, "one-shot HSE06": 37.5}, {"member": "Hf0.5Zr0.5O2", "note": "The bare film that its change counts from lies on another cut of the crystal, so that change includes rearranging the film from one cut to the other.", "r²SCAN+rVV10": 128.6, "r²SCAN": 65.9, "PBEsol": 68.5, "LDA": 109.4, "one-shot HSE06": 43.8}], "agreement": {"margin": 3.0, "all methods": {"on_each_member's_sign": {"agree": 3, "disagree": 0}, "on_each_pair's_order": {"agree": 3, "disagree": 0}}, "r²SCAN against r²SCAN+rVV10": {"on_each_member's_sign": {"agree": 3, "disagree": 0}, "on_each_pair's_order": {"agree": 3, "disagree": 0}, "mean_difference": -62.6, "mean_absolute_difference_as_percent_of_the_mean_size": 48.6, "mean_absolute_difference_in_changes_between_members_as_percent_of_their_mean_size": 16.6}, "PBEsol against r²SCAN+rVV10": {"on_each_member's_sign": {"agree": 3, "disagree": 0}, "on_each_pair's_order": {"agree": 3, "disagree": 0}, "mean_difference": -60.0, "mean_absolute_difference_as_percent_of_the_mean_size": 46.6, "mean_absolute_difference_in_changes_between_members_as_percent_of_their_mean_size": 28.8}, "LDA against r²SCAN+rVV10": {"on_each_member's_sign": {"agree": 3, "disagree": 0}, "on_each_pair's_order": {"agree": 3, "disagree": 0}, "mean_difference": -19.4, "mean_absolute_difference_as_percent_of_the_mean_size": 15.1, "mean_absolute_difference_in_changes_between_members_as_percent_of_their_mean_size": 31.4}, "one-shot HSE06 against r²SCAN+rVV10": {"on_each_member's_sign": {"agree": 3, "disagree": 0}, "on_each_pair's_order": {"agree": 3, "disagree": 0}, "mean_difference": -84.2, "mean_absolute_difference_as_percent_of_the_mean_size": 65.4, "mean_absolute_difference_in_changes_between_members_as_percent_of_their_mean_size": 34.5}}}, {"quantity": "the film's gap, in eV", "methods_and_checks": ["Single points, in VASP unless another code is named, on r²SCAN+rVV10 structures that the learned potential PET-MAD searched, at 0 K with static nuclei. One-shot HSE06 is HSE06's energy and levels on r²SCAN+rVV10's orbitals, without self-consistency. The crystals' ionisation energies in HSE06, one-shot or self-consistent, against 9 from photoemission on oxides and GaN: 7% off on average (our mark is 10%), and 3 are too large in size; the changes between them are 71% off (mark 50%), and 24 of 27 go the right way. This missed our marks. A search with twice the effort, from another seed, found a lower form, by over 0.02 J/m², in 3 of 34 films with an ending or moved ions that keep their phase. The largest gain was 0.09 J/m², or 8% of their mean surface energy. The records give the forms so found, but a film with no such start may have missed as much. One-shot gaps are wider than self-consistent ones by 10% in TiO2, 32% in CeO2, and within 5% of them in our other compounds that had both."], "members": [{"member": "HfO2", "r²SCAN+rVV10": 4.71, "one-shot HSE06": 5.93, "HSE06": 5.83}, {"member": "ZrO2", "r²SCAN+rVV10": 4.31, "one-shot HSE06": 5.49}, {"member": "Hf0.5Zr0.5O2", "note": "The bare film that its change counts from lies on another cut of the crystal, so that change includes rearranging the film from one cut to the other.", "r²SCAN+rVV10": 4.38, "one-shot HSE06": 5.58}], "agreement": {"margin": 0.05, "all methods": {"on_each_member's_sign": {"agree": 3, "disagree": 0}, "on_each_pair's_order": {"agree": 3, "disagree": 0}}, "one-shot HSE06 against r²SCAN+rVV10": {"on_each_member's_sign": {"agree": 3, "disagree": 0}, "on_each_pair's_order": {"agree": 3, "disagree": 0}, "mean_difference": 1.2, "mean_absolute_difference_as_percent_of_the_mean_size": 26.9, "mean_absolute_difference_in_changes_between_members_as_percent_of_their_mean_size": 10.0}}}, {"quantity": "the crystal's ionisation energy through the film's faces, as their mean, in eV", "methods_and_checks": ["Single points, in VASP unless another code is named, on r²SCAN+rVV10 structures that the learned potential PET-MAD searched, at 0 K with static nuclei. One-shot HSE06 is HSE06's energy and levels on r²SCAN+rVV10's orbitals, without self-consistency. The crystals' ionisation energies in HSE06, one-shot or self-consistent, against 9 from photoemission on oxides and GaN: 7% off on average (our mark is 10%), and 3 are too large in size; the changes between them are 71% off (mark 50%), and 24 of 27 go the right way. This missed our marks. A search with twice the effort, from another seed, found a lower form, by over 0.02 J/m², in 3 of 34 films with an ending or moved ions that keep their phase. The largest gain was 0.09 J/m², or 8% of their mean surface energy. The records give the forms so found, but a film with no such start may have missed as much. One-shot gaps are wider than self-consistent ones by 10% in TiO2, 32% in CeO2, and within 5% of them in our other compounds that had both."], "members": [{"member": "HfO2", "r²SCAN+rVV10": 8.72, "one-shot HSE06": 9.46, "HSE06": 9.53}, {"member": "ZrO2", "r²SCAN+rVV10": 8.61, "one-shot HSE06": 9.34}, {"member": "Hf0.5Zr0.5O2", "note": "The bare film that its change counts from lies on another cut of the crystal, so that change includes rearranging the film from one cut to the other.", "r²SCAN+rVV10": 8.65, "one-shot HSE06": 9.39}], "agreement": {"margin": 0.05, "all methods": {"on_each_member's_sign": {"agree": 3, "disagree": 0}, "on_each_pair's_order": {"agree": 2, "disagree": 0, "too_close_to_tell": 1}}, "one-shot HSE06 against r²SCAN+rVV10": {"on_each_member's_sign": {"agree": 3, "disagree": 0}, "on_each_pair's_order": {"agree": 2, "disagree": 0, "too_close_to_tell": 1}, "mean_difference": 0.737, "mean_absolute_difference_as_percent_of_the_mean_size": 8.5, "mean_absolute_difference_in_changes_between_members_as_percent_of_their_mean_size": 9.1}}}, {"quantity": "the energy of the change from the bare film, against free HF and H2O at 0 K, in eV for each (O replaced by 2 F)", "methods_and_checks": ["Single points, in VASP unless another code is named, on r²SCAN+rVV10 structures that the learned potential PET-MAD searched, at 0 K with static nuclei. One-shot HSE06 is HSE06's energy and levels on r²SCAN+rVV10's orbitals, without self-consistency. It hasn't been checked against measurements. A search with twice the effort, from another seed, found a lower form, by over 0.02 J/m², in 3 of 34 films with an ending or moved ions that keep their phase. The largest gain was 0.09 J/m², or 8% of their mean surface energy. The records give the forms so found, but a film with no such start may have missed as much."], "members": [{"member": "HfO2", "r²SCAN+rVV10": -2.883, "r²SCAN": -2.892, "PBEsol": -2.622, "LDA": -2.772, "one-shot HSE06": -2.768, "HSE06": -2.767}, {"member": "ZrO2", "r²SCAN+rVV10": -2.714, "r²SCAN": -2.783, "PBEsol": -2.476, "LDA": -2.538, "one-shot HSE06": -2.719}, {"member": "Hf0.5Zr0.5O2", "note": "The bare film that its change counts from lies on another cut of the crystal, so that change includes rearranging the film from one cut to the other.", "r²SCAN+rVV10": -2.746, "r²SCAN": -2.814, "PBEsol": -2.519, "LDA": -2.575, "one-shot HSE06": -2.742}], "agreement": {"margin": 0.03, "all methods": {"on_each_member's_sign": {"agree": 3, "disagree": 0}, "on_each_pair's_order": {"agree": 1, "disagree": 0, "too_close_to_tell": 2}}, "r²SCAN against r²SCAN+rVV10": {"on_each_member's_sign": {"agree": 3, "disagree": 0}, "on_each_pair's_order": {"agree": 3, "disagree": 0}, "mean_difference": -0.0487, "mean_absolute_difference_as_percent_of_the_mean_size": 1.7, "mean_absolute_difference_in_changes_between_members_as_percent_of_their_mean_size": 35.5}, "PBEsol against r²SCAN+rVV10": {"on_each_member's_sign": {"agree": 3, "disagree": 0}, "on_each_pair's_order": {"agree": 3, "disagree": 0}, "mean_difference": 0.242, "mean_absolute_difference_as_percent_of_the_mean_size": 8.7, "mean_absolute_difference_in_changes_between_members_as_percent_of_their_mean_size": 20.1}, "LDA against r²SCAN+rVV10": {"on_each_member's_sign": {"agree": 3, "disagree": 0}, "on_each_pair's_order": {"agree": 3, "disagree": 0}, "mean_difference": 0.153, "mean_absolute_difference_as_percent_of_the_mean_size": 5.5, "mean_absolute_difference_in_changes_between_members_as_percent_of_their_mean_size": 38.5}, "one-shot HSE06 against r²SCAN+rVV10": {"on_each_member's_sign": {"agree": 3, "disagree": 0}, "on_each_pair's_order": {"agree": 1, "disagree": 0, "too_close_to_tell": 2}, "mean_difference": 0.038, "mean_absolute_difference_as_percent_of_the_mean_size": 1.5, "mean_absolute_difference_in_changes_between_members_as_percent_of_their_mean_size": 71.0}}}, {"quantity": "the mean surface stress, in N/m", "methods_and_checks": ["Single points, in VASP unless another code is named, on r²SCAN+rVV10 structures that the learned potential PET-MAD searched, at 0 K with static nuclei. One-shot HSE06 is HSE06's energy and levels on r²SCAN+rVV10's orbitals, without self-consistency. It hasn't been checked against measurements. A search with twice the effort, from another seed, found a lower form, by over 0.02 J/m², in 3 of 34 films with an ending or moved ions that keep their phase. The largest gain was 0.09 J/m², or 8% of their mean surface energy. The records give the forms so found, but a film with no such start may have missed as much."], "members": [{"member": "HfO2", "r²SCAN+rVV10": 1.48}, {"member": "ZrO2", "r²SCAN+rVV10": 1.55}, {"member": "Hf0.5Zr0.5O2", "note": "The bare film that its change counts from lies on another cut of the crystal, so that change includes rearranging the film from one cut to the other.", "r²SCAN+rVV10": 1.5}]}]}